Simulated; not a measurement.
{"formula": "Y5Mg", "space_group": "Cm", "property": "altermagnetism and spin splitting", "method": {"name": "r²SCAN", "program": "dft", "known_error": "Its classing of a given order agreed with a second analysis for all 137 antiferromagnets in our tests, so it is as sure as the calculated order and structure."}, "notes": ["The remaining notes are on the crystal's structure and ground state.", "r²SCAN can give a metal moments that are too large, or that the real one lacks, and can choose the wrong order."], "caution": "The crystal's structure or ground state is in some doubt; see the notes after the results.", "structure": {"cell": {"a": 12.936, "b": 3.629, "c": 8.404, "beta": 105.38}, "sites": [["Y", "2a", 0, 0, 0], ["Y", "2a", 0.0343, 0, 0.6105], ["Y", "2a", 0.3138, 0, 0.6843], ["Y", "2a", 0.3672, 0, 0.2589], ["Y", "2a", 0.6523, 0, 0.3436], ["Mg", "2a", 0.7082, 0, 0.9421]], "relaxed_in": "r²SCAN", "starting_structure": "a calculated one from the Alexandria database"}, "values": {"is_altermagnet": false, "largest_spin_moment_within_a_sphere_μB": 0.33}, "ground_state": {"method": "r²SCAN", "program": "dft", "energy_above_hull_meV_per_atom": 46, "magnetic_order": "antiferromagnetic"}, "notes_on_the_results": {"notes": ["In the calculated order, spins are parallel out to 3.42 Å, and opposed in all of the Y2–Y3 pairs at 3.50 Å and in none of the Y2–Y5 pairs at 3.53 Å. An element's sites are numbered as they come in the structure. The real crystal's pattern can be another.", "It isn't an altermagnet, since a translation takes one spin's atoms to the other's, which makes the two spins' bands the same at every k-point. None of the orders that were searched is one.", "The remaining notes are on the crystal's structure and ground state.", "Another structure of this formula, one from Alexandria in space group P4/mmm, lies 12 meV per atom below the crystal."]}}